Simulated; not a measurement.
{"formula": "Ca6AgGa5", "space_group": "Cmmm", "property": "optical response and colour of a metal", "method": {"name": "r²SCAN", "program": "dft", "known_error": "In our tests on 21 metals, its reflectance near 633 nm missed the measured one by 4 percentage points in the median, but by 19 to 28 in copper, TiN and AuAl₂, and in an earlier test by 38 in VN."}, "notes": ["The spectrum is that of independent particles, without local fields or spin–orbit coupling. The free electrons' damping isn't calculated, but taken as 0.1 eV. The transitions between bands are smeared by 0.1 eV, and their lifetimes, which would smooth peaks and dips, are left out.", "A reflectance is a flat surface's at normal incidence, and the colour is that of its mirror reflection in daylight. They and ε are means over polarisations. The film is free-standing and has that mean ε, and the sunlight is AM1.5G. The sphere is far smaller than the wavelength, and a value for a range is a mean over photon energy.", "The lowest plasmon is taken as the first energy at which ε₁ rises through zero with an ε₂ under 2, or under 5 if that zero is sharp. The strongest peak of energy loss can lie far higher. Over 8 eV ε₁ often grazes zero, so the plasmon can be many eV wide, and another zero could have counted. Its energy hasn't been tested against measurement."], "values": {"unscreened_plasma_energy_of_free_electrons_eV": 5.11, "least_unscreened_plasma_energy_over_polarisations_eV": 4.87, "polarisation_of_plasmon_and_onset": "none, as they are those of the mean ε", "lowest_plasmon_eV": 11.3, "interband_onset_eV": null, "reflectance_percent": {"450 nm": 55, "550 nm": 58, "633 nm": 65, "650 nm": 65}, "permittivity_at_633_nm": {"ε1": -8.8, "ε2": 11}, "interband_ε2": {"0.5 eV": 59, "0.75 eV": 30, "1 eV": 18, "1.25 eV": 15, "1.5 eV": 13, "2 eV": 9.9, "3 eV": 7.4, "5 eV": 4.8}, "plasmonic_quality_−ε1/ε2_at_633_nm": 0.83, "colour_CIELAB": {"L*": 81, "a*": 4, "b*": 5, "C*": 6}, "sunlight_absorbed_by_an_opaque_piece_percent": 31, "daylight_through_a_10_nm_film_percent": 40, "width_of_hyperbolic_range_eV": 0.0, "absorption_of_a_small_sphere_in_water_um2_per_um3": {"400 to 700 nm": 28, "700 to 1350 nm": 5.5}, "mean_interband_ε2_from_800_to_2500_nm": 23}, "structure": {"cell": {"a": 5.159, "b": 15.504, "c": 7.326}, "sites": [["Ca", "4k", 0, 0, 0.2514], ["Ca", "8n", 0, 0.3337, 0.2516], ["Ag", "2b", 0.5, 0, 0], ["Ga", "2c", 0.5, 0, 0.5], ["Ga", "4i", 0, 0.1692, 0], ["Ga", "4j", 0, 0.1675, 0.5]], "relaxed_in": "r²SCAN", "starting_structure": "a calculated one from the Alexandria database"}, "ground_state": {"method": "r²SCAN", "program": "dft", "energy_above_hull_meV_per_atom": 50, "magnetic_order": "none"}, "notes_on_the_results": {"notes": ["The free electrons' plasma energy is 5.11 eV (5.2 along a, 5.2 along b and 4.9 along c). With the transitions between bands, the lowest plasmon lies at 11.30 eV, where the mean ε₁ rises through zero and ε₂, with the free electrons' part, is 0.29.", "Up to 8 eV, the mean ε₂ of the transitions between bands has a local peak of 4.8 at 5.0 eV. It is already over 1 at 0.3 eV, the lowest energy that is looked at, so no onset is given. A clear window, in which it stays under 1 just above the plasmon, is looked for only where the plasmon lies under 5 eV.", "Between 0.5 and 5 eV, a small sphere of it in water absorbs with its most prominent peak at 4.20 eV, where its cross-section for each volume is 98 μm² per μm³ and ε is −2.3 + 4.0i for the polarisation that absorbs most. The sphere's plasmon needs ε₁ near −3.5 and a small ε₂."]}, "run_times": {"this_property": ["r²SCAN single point with independent-particle optics (12 atoms, 192 k-points, 96-point k-mesh for the optics, 186 bands, k·p interpolation between the k-points): 2.2 min on 4 vCPUs (AMD EPYC)."]}}